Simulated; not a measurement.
{"formula": "Ti2FeIn", "space_group": "P4/mmm", "property": "relaxed structure and formation energy", "method": {"name": "r²SCAN", "program": "dft", "known_error": "On magnetic metals in our tests, it missed measured formation enthalpies by 0.08 eV per atom and volumes by 2% on average. Its competing phases and elements may have used any of our builds. Put on one zero, their energies agreed within 0.13 meV per atom in nine of ten, but about one magnetic run in fifty ended in another state."}, "notes": ["A learned potential took the relaxation's first steps, and DFT finished it. No distortion of lower symmetry was looked for, except any that an order of spins or orbitals brings, so the crystal may be unstable against one.", "The hull is built from a list of measured and predicted phases of these elements, in the same method. Most of those were relaxed by a learned potential and then loosely by DFT, which in a few left the potential's cell as it was.", "In our tests the cohesive energies of 22 transition metals missed by 0.4 eV per atom on average, and a compound carries its elements' errors in proportion.", "The states at the Fermi level are averaged over about 0.1 eV.", "Our list of phases has no other structure of this formula, so none was compared.", "r²SCAN puts the magnetic metals Cr, Fe and Co too low in energy beside many of their compounds, so one that has been made can seem unstable, most of all where that element is among its competing phases. In our tests, the formation energies of CoSb, Co₂P, Zr₂Co, HfCo₂, FeGe, FeSi and Cr₃Si lay about 0.1 to 0.2 eV per atom above measured ones, but those of Pt's alloys with Cr or Fe (CrPt₃, FePt, FePt₃ and Fe₃Pt) lay about as far below.", "r²SCAN can give a metal moments that are too large, or that the real one lacks, and can choose the wrong order."], "caution": "Some of these results are doubtful; see the notes after them.", "structure": {"cell": {"a": 3.151, "c": 6.631}, "sites": [["Ti", "2g", 0, 0, 0.2074], ["Fe", "1c", 0.5, 0.5, 0], ["In", "1d", 0.5, 0.5, 0.5]], "relaxed_in": "r²SCAN", "before_relaxation": {"source": "a calculated one from the Alexandria database", "space_group": "P4/mmm", "cell": {"a": 2.919, "c": 7.612}, "sites": [["Ti", "2g", 0, 0, 0.198], ["Fe", "1c", 0.5, 0.5, 0], ["In", "1d", 0.5, 0.5, 0.5]]}}, "values": {"formation_energy_eV_per_atom": -0.225, "energy_above_hull_meV_per_atom": 20, "cohesive_energy_eV_per_atom": 4.33, "band_gap_eV": 0.0, "states_at_fermi_level_per_eV_per_atom": 0.57, "unenhanced_sommerfeld_coefficient_mJ_per_K2_per_mol_of_atoms": 1.35, "density_g_per_cm3": 6.72, "volume_Å3_per_atom": 16.46, "magnetic_order": "antiferromagnetic", "kind_of_order_is_decided_in_this_method": true, "net_moment_μB_per_formula_unit": 0.0, "dimensions_of_bonding": 3, "is_polar": false, "nearest_neighbours_Å": {"Ti–Fe": 2.62, "Ti–In": 2.95}, "neighbours": {"Ti": "4 Fe at 2.62 Å, 5 Ti (1 at 2.75 and 4 at 3.15 Å) and 4 In at 2.95 Å", "Fe": "8 Ti at 2.62 Å, 4 Fe at 3.15 Å and 2 In at 3.32 Å", "In": "8 Ti at 2.95 Å, 4 In at 3.15 Å and 2 Fe at 3.32 Å"}, "lowest_mixture_of_other_formulas": [{"formula": "TiFe", "space_group": "Pm-3m", "share_of_atoms": 0.5, "formation_energy_eV_per_atom": -0.228, "structure_is_from": "the Materials Project"}, {"formula": "TiIn", "space_group": "P4/mmm", "share_of_atoms": 0.5, "formation_energy_eV_per_atom": -0.263, "structure_is_from": "the Materials Project"}], "energy_above_that_mixture_meV_per_atom": 20}, "notes_on_the_results": {"notes": ["The crystal's relaxation moved far from the starting structure.", "The formation energy is relative to ω-Ti (lower in r²SCAN than its usual form), ferromagnetic bcc Fe and tetragonal In."]}, "run_times": {"relaxation_and_ground_state": ["The learned potential PET-OMat, first guess at the structure, which DFT may not use (4 atoms): 10 s on 4 vCPUs (AMD EPYC).", "r²SCAN single point, 8 runs (spin-polarised): from 10 s (4 atoms, 128 k-points) to 36 s (8 atoms, 384 k-points, light settings) on 4 vCPUs (AMD EPYC), summing to 2.9 min.", "r²SCAN relaxation, 2 runs (4 atoms, spin-polarised): 17 s (588 k-points, 9 steps) and 23 s (576 k-points, 5 steps) on 4 vCPUs (AMD EPYC).", "r²SCAN relaxation, 3 runs (spin-polarised, 6 steps): from 16 s (8 atoms, 300 k-points) to 24 s (4 atoms, 3,468 k-points) on 16 vCPUs (AMD EPYC), summing to 62 s.", "r²SCAN single point, 15 runs (light settings): from 6 s (4 atoms, 648 k-points) to 36 s (8 atoms, 384 k-points, spin-polarised) on 4 vCPUs (AMD EPYC), summing to 4.0 min.", "r²SCAN single point, 3 runs (spin-polarised): from 11 s (16 atoms, 192 k-points, light settings) to 16 s (8 atoms, 660 k-points) on 16 vCPUs (AMD EPYC), summing to 42 s.", "r²SCAN single point with band energies (8 atoms, 1,734 k-points, bands at 175 k-points, spin-polarised): 18 s on 16 vCPUs (AMD EPYC).", "Together these used 63 vCPU-minutes."]}}